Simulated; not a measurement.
{"formula": "Na6U2Mo4O21", "space_group": "P-1", "property": "refractive index and optical absorption", "method": {"name": "r²SCAN with spin–orbit coupling, by independent particles, with the shift that would give HSE06's gap without the coupling, and without excitons, local fields or phonons", "program": "dft", "known_error": "In our tests it missed 15 measured gaps of compounds of Tl, Pb or Bi by 0.4 eV on average, mostly too low, and eight refractive indices were 4% too high."}, "notes": ["Each transition is smeared by 0.1 eV, which limits how well an onset is placed.", "The onsets share the error of HSE06's gap.", "The remaining notes are on the crystal's structure and ground state.", "Where empty 5f levels set the gap, that in r²SCAN can be far narrower than a hybrid functional's, and we haven't tested it against measurement.", "With spin–orbit coupling a gap in r²SCAN is usually too narrow, so it needn't be nearer the real one than the gap without."], "caution": "Some of these results are doubtful; see the notes after them.", "values": {"refractive_index_at_long_wavelengths": 1.93, "electronic_permittivity": 3.72, "refractive_index_at_589_nm": 1.98, "refractive_index_at_589_nm_by_polarisation": {"at 40° from b": 1.95, "at 30° from a": 1.97, "at 45° from c": 2.02}, "birefringence_at_long_wavelengths": 0.052, "birefringence_at_589_nm": 0.068, "abbe_number": 26, "onset_of_direct_absorption_at_1_per_μm_eV": 3.74, "onset_above_band_gap_eV": 0.01, "onset_of_direct_absorption_at_10_per_μm_eV": 4.28, "direct_absorption_at_589_nm_per_μm": 0, "efficiency_of_an_ideal_solar_cell_0.5_μm_thick_by_direct_absorption_percent": 0.4}, "structure": {"cell": {"a": 7.621, "b": 8.133, "c": 8.692, "alpha": 72.58, "beta": 79.51, "gamma": 65.31}, "sites": [["Na", "2i", 0.0473, 0.7589, 0.5096], ["Na", "2i", 0.2703, 0.0928, 0.1534], ["Na", "2i", 0.456, 0.3965, 0.8501], ["U", "2i", 0.2159, 0.9205, 0.8144], ["Mo", "2i", 0.0649, 0.5797, 0.1444], ["Mo", "2i", 0.44, 0.2522, 0.5169], ["O", "1a", 0, 0, 0], ["O", "2i", 0.0026, 0.2639, 0.7327], ["O", "2i", 0.0408, 0.9103, 0.7013], ["O", "2i", 0.1488, 0.3559, 0.2732], ["O", "2i", 0.1514, 0.3627, 0.9455], ["O", "2i", 0.2576, 0.6293, 0.0043], ["O", "2i", 0.2723, 0.4603, 0.5539], ["O", "2i", 0.3257, 0.0842, 0.572], ["O", "2i", 0.3855, 0.8169, 0.3461], ["O", "2i", 0.3989, 0.9256, 0.9231], ["O", "2i", 0.4518, 0.6978, 0.6871]], "relaxed_in": "r²SCAN", "starting_structure": "a measured one from the Crystallography Open Database"}, "ground_state": {"method": "r²SCAN", "program": "dft", "energy_above_hull_meV_per_atom": 0, "magnetic_order": "none"}, "notes_on_the_results": {"notes": ["Every transition is moved up by 1.61 eV, which without the coupling would make the least direct gap 4.10 eV, as in HSE06. The coupling narrows r²SCAN's least direct gap by 0.36 eV, to 2.13 eV, which the shift makes 3.74 eV. It narrows r²SCAN's band gap by 0.37 eV, and the same change turns the 4.09 eV in HSE06 into 3.73 eV.", "Some polarisation reaches 1 per μm at 3.74 eV, and at 4.48 eV all of them do, a spread of 0.73 eV. The first polarisation lies at 47° from c and the last at 37° from a, 89° apart. In between, the strongest absorption falls back to 1.4 per μm, at 4.02 eV.", "Up to 11 eV, the mean ε₂, smoothed by 0.1 eV, has peaks of 5.3 at 6.7 eV and 4.9 at 10.0 eV.", "Without the coupling, by the same functional and shift, absorption would reach 1 per μm at 4.10 eV, which is 0.01 eV above its band gap of 4.09 eV; the spread between polarisations would be 0.56 eV; the index at 589 nm would be 1.98; the Abbe number would be 26.4; a film's efficiency would be 0.0%.", "With an empty 5f shell, the real absorption can begin far under HSE06's gap. UO₃'s begins about 1 eV under it (Wei et al., Chem. Sci. 16, 6744, 2025), and uranyl salts absorb from 2.5 eV (Skrodzki et al., Sci. Rep. 8, 11629, 2018), though our HSE06 gives UO₂F₂ a gap of 5.0 eV. r²SCAN misplaces the f levels of uranium, so the transitions from or to them are unreliable.", "A uranyl group also absorbs light from about 2.5 eV (Skrodzki et al., 2018, Sci. Rep. 8, 11629), by an excitation within the group, which a band gap leaves out.", "The remaining notes are on the crystal's structure and ground state.", "The ground state's band edges weren't searched for again with spin–orbit coupling, so its gap with that may be too wide."]}, "run_times": {"this_property": ["r²SCAN single point (33 atoms, 3×3×3 k-mesh): 10 s on 16 vCPUs (AMD EPYC).", "HSE06 single point with band energies (33 atoms, 3×3×3 k-mesh, bands at 8 k-points): 5.1 min on 32 vCPUs (AMD EPYC).", "r²SCAN+SOC single point with band energies (33 atoms, 3×3×3 k-mesh, with a search for the band edges over many further k-points): 40 s on 16 vCPUs (AMD EPYC).", "r²SCAN+SOC single point with independent-particle optics (33 atoms, 36 k-points, 288-point k-mesh for the optics, 288 empty bands): 74 min on 32 vCPUs (AMD EPYC).", "r²SCAN single point with independent-particle optics, 2 runs (33 atoms, 276 bands): 83 s (48 k-points, k·p interpolation between the k-points) and 2.0 min (36 k-points, 288-point k-mesh for the optics) on 16 vCPUs (AMD EPYC).", "Together these used 44 vCPU-hours."]}}